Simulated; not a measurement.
{"formula": "Ni(OH)Cl", "space_group": "R3m", "property": "refractive index and optical absorption", "method": {"name": "r²SCAN+U+rVV10 by independent particles, moved to HSE06's gap, without excitons, local fields, phonons or spin–orbit coupling", "program": "dft", "known_error": "We have no test on magnets, and in our tests on 54 other crystals with direct gaps over 1.2 eV, it missed the refractive index measured below the gap by 3% on average."}, "notes": ["In a magnet one shift for all transitions is crude, and those within an ion's own shell, which colour many such crystals, are missing. Local fields would lower the index and the absorption most for light polarised perpendicular to its layers. In our tests on four layered semiconductors, that index less the one within the layers was 0.2 to 0.6 too high, so a large birefringence may be half the real one, and a small one many times too small or of the wrong sign.", "The onsets share the error of HSE06's gap. In our tests on 44 magnetic insulators of 3d metals, HSE06 missed the measured gap, mostly an edge of absorption, by 0.7 eV on average, and was usually too wide.", "The remaining notes are on the crystal's structure and ground state.", "In our tests on oxides of divalent Mn or Ni, the gap in r²SCAN with a U was mostly too narrow, by up to 1.8 eV.", "r²SCAN+U+rVV10 can choose the wrong magnetic order, or give one to a crystal that really has none."], "values": {"refractive_index_at_long_wavelengths": 1.86, "electronic_permittivity": 3.46, "refractive_index_at_589_nm": 1.89, "refractive_index_at_589_nm_by_polarisation": {"across c": 1.9, "along c": 1.88}, "birefringence_at_long_wavelengths": 0.011, "birefringence_at_589_nm": 0.014, "abbe_number": 39, "onset_of_direct_absorption_at_1_per_μm_eV": 4.92, "onset_above_band_gap_eV": 0.44, "onset_of_direct_absorption_at_10_per_μm_eV": 5.45, "direct_absorption_at_589_nm_per_μm": 0, "efficiency_of_an_ideal_solar_cell_0.5_μm_thick_by_direct_absorption_percent": 0.0}, "structure": {"cell": {"a": 3.277, "c": 15.614}, "sites": [["Ni", "3a", 0, 0, 0], ["O", "3a", 0, 0, 0.2779], ["H", "3a", 0, 0, 0.2159], ["Cl", "3a", 0, 0, 0.7625]], "relaxed_in": "r²SCAN+U+rVV10 (U = 2.4 eV on Ni)", "starting_structure": "a calculated one from the Alexandria database"}, "ground_state": {"method": "r²SCAN+U+rVV10", "program": "dft", "energy_above_hull_meV_per_atom": 42, "magnetic_order": "antiferromagnetic"}, "notes_on_the_results": {"notes": ["Every transition is moved up by 1.12 eV, which makes the least direct gap 4.81 eV, as in HSE06. The band gap in HSE06 is 4.48 eV, and without phonons nothing is absorbed between the two.", "The transition across r²SCAN+U+rVV10's least direct gap is forbidden or nearly so: its Kane energy 2|p|²/m is under 0.01 eV. No transition at that point up to 3.0 eV higher has a mean Kane energy of 1 eV.", "The polarisations' onsets lie close together: their spread, from where one reaches 1 per μm to where all do, is 0.02 eV.", "Up to 12 eV, the mean ε₂, smoothed by 0.1 eV, has peaks of 3.1 at 5.8 eV, 2.8 at 7.1 eV and 4.5 at 11.2 eV.", "The remaining notes are on the crystal's structure and ground state.", "The crystal's relaxation began in space group Cm with 4 atoms in the primitive cell, and ended within 0.03 Å of the higher symmetry of space group R3m.", "The crystal lies 42 meV per atom above another structure of this formula, one built by analogy with a form of CuOHCl, in space group P2_1/c."]}, "run_times": {"this_property": ["HSE06 single point with band energies (8 atoms, 60 k-points, bands at 9 k-points, spin-polarised): 23 s on 16 vCPUs (AMD EPYC).", "r²SCAN+U+rVV10 single point with independent-particle optics, 2 runs (8 atoms, 363 k-points, spin-polarised): 61 s (33 empty bands, k·p interpolation between the k-points) and 61 s (1 k-point for the optics, 24 empty bands) on 16 vCPUs.", "Together these used 39 vCPU-minutes."]}}